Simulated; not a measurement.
{"formula": "La4PdTe3", "space_group": "P2/c", "property": "orbital make-up of the electronic states", "method": {"name": "r²SCAN+rVV10, with Löwdin's projections of the states", "program": "our DFT code", "known_error": "In our tests on 61 crystals, our DFT code and VASP agreed within 0.05 eV on a centre and 1 point on a share nine times in ten, but another choice of orbitals often changes a share by 10 to 60% of itself, and typically moves a centre by 0.1 eV, or by 0.3 for an early metal's d and 0.7 for a metal's p."}, "notes": ["Our DFT code projects the states on free atoms' orbitals, made orthogonal by Löwdin's method, and our own script averages over energy, so counts and shares are approximate.", "A shell's centre is the mean energy of the middle 80% of its filled states, over all its element's atoms, and its marks are the means around their 10% and 90% points. Its count includes its share of the bonds, so a formally empty shell has one too.", "Energies are from the Fermi level, and states are counted down to −12 eV, or −17 for La 5d, Te 5s and Te 5p. A shell may have gaps between its marks, so its centre is a mean and needn't be a level. Weight in a distant band can pull a mark far out, and the centre too.", "Densities of states are of both spins, and are converged to about 5%, except beside narrow peaks and in dips. Those at the Fermi level are averaged over about 0.1 eV, so beside a steep edge they take in its tail.", "The rest of the states lies in shells that aren't named, such as most elements' outer s, or in no orbital, as between the atoms. Most metals' empty p shells aren't projected on, so their neighbours' counts and shares take in part of that weight.", "The d shell of La is wide enough to take in part of the neighbours' states, so its weight in the filled states and at the Fermi level can be too high.", "The f shell of La is empty in the free atom, so its count is mixed in from other states, and its weight in the filled states and at the Fermi level depends much on the projection.", "These states are calculated without spin–orbit coupling, which would split Te 5p."], "structure": {"cell": {"a": 7.93, "b": 9.069, "c": 7.664, "beta": 108.94}, "sites": [["La", "4g", 0.2242, 0.1158, 0.0118], ["La", "4g", 0.2421, 0.3642, 0.4913], ["Pd", "2e", 0, 0.1242, 0.25], ["Te", "2e", 0, 0.6239, 0.25], ["Te", "2f", 0.5, 0.379, 0.25], ["Te", "2f", 0.5, 0.8749, 0.25]], "relaxed_in": "r²SCAN+rVV10", "starting_structure": "a calculated one from the Alexandria database"}, "values": {"filled_shells": {"La 5d": {"electrons_per_atom": 2.1, "centre_eV": -2.52, "lower_mark_eV": null, "upper_mark_eV": -0.2}, "La 4f": {"electrons_per_atom": 0.2, "centre_eV": -2.4, "lower_mark_eV": -4.0, "upper_mark_eV": -0.2}, "Pd 4d": {"electrons_per_atom": 9.2, "centre_eV": -3.4, "lower_mark_eV": -3.8, "upper_mark_eV": -3.0}, "Te 5s": {"electrons_per_atom": 1.6, "centre_eV": -11.96, "lower_mark_eV": -12.2, "upper_mark_eV": -11.7}, "Te 5p": {"electrons_per_atom": 4.4, "centre_eV": -3.71, "lower_mark_eV": -4.6, "upper_mark_eV": -2.8}}, "states_at_the_fermi_level_per_eV_per_atom": 0.59, "mean_states_per_eV_per_atom_in_ranges_from_the_fermi_level": {"−1.5 to 0 eV": 0.33, "−0.3 to 0 eV": 0.81, "0 to 0.3 eV": 0.69, "0 to 1.5 eV": 1.17}, "shares_at_the_fermi_level_percent": {"La 5d": 73, "La 4f": 8, "Te 5p": 4, "Pd 4d": 2, "the rest": 13}, "states_at_the_fermi_level_per_eV_per_atom_of_its_element": {"La 5d": 0.86, "La 4f": 0.093, "Pd 4d": 0.082, "Te 5s": 0.005, "Te 5p": 0.062}}, "ground_state": {"method": "r²SCAN+rVV10", "program": "our DFT code", "energy_above_hull_meV_per_atom": 46, "magnetic_order": "none"}, "notes_on_the_results": {"notes": ["Part of La 5d lies far down, among the s bands, which pull its lower mark down to −6.8 eV, so that isn't given as a value.", "Within 1.5 eV of the Fermi level the density of states, per eV and atom and averaged over about 0.1 eV, is highest (4.06) at the upper end of that range. Unaveraged, it is under 0.002, as in a gap or a very light band, from about −1.88 to −0.73 eV."]}, "run_times": {"this_property": ["Our DFT code, r²SCAN+rVV10 single point with density of states (16 atoms, 100 k-points, 648-point k-mesh for the density of states): 90 s on 16 vCPUs (AMD EPYC)."]}}